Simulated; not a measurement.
{"formula": "U2SiO8·2H2O", "space_group": "Fddd", "property": "elastic stiffness", "method": {"name": "r²SCAN, from the stresses under strains of about 1% with the atoms relaxed, at 0 K", "program": "dft", "known_error": "In our tests of r²SCAN on semiconductors and insulators without moments, the bulk modulus was typically 6% from the measured one (167 crystals), and the shear modulus 4%, mostly too high (57)."}, "notes": ["The constants are the independent ones, in Voigt's notation, with x along a and y in the plane of a and b.", "The first three moduli are a polycrystal's, as Hill's means of Reuss's and Voigt's bounds, and they give the sound speeds and the Debye temperature. The hydrostatic bulk modulus is a single crystal's, in the limit of zero pressure. The minimum conductivity is Cahill's estimate of what vibrations alone would carry in the same solid fully disordered, at high temperature, and isn't the crystal's.", "An elastically stable crystal can still have unstable vibrations.", "The values leave out spin–orbit coupling.", "The remaining notes are on the crystal's structure and ground state.", "Where empty 5f levels set the gap, that in r²SCAN can be far narrower than a hybrid functional's, and we haven't tested it against measurement.", "With spin–orbit coupling a gap in r²SCAN is usually too narrow, so it needn't be nearer the real one than the gap without."], "values": {"bulk_modulus_GPa": 61.1, "shear_modulus_GPa": 29.9, "young_modulus_GPa": 77.1, "poisson_ratio": 0.29, "elastically_stable": true, "elastic_constants_GPa": {"C11": 77.8, "C12": 47.1, "C13": 32.8, "C22": 115, "C23": 44.1, "C33": 124, "C44": 29.0, "C55": 20.1, "C66": 43.4}, "density_g_per_cm3": 5.13, "hydrostatic_bulk_modulus_GPa": 59.6, "bulk_modulus_bounds_GPa": [59.6, 62.7], "shear_modulus_bounds_GPa": [28.5, 31.3], "universal_anisotropy_index": 0.56, "bulk_over_shear_modulus": 2.05, "young_moduli_along_x_y_z_GPa": [56.4, 80.7, 103], "linear_compressibilities_along_x_y_z_per_TPa": [8.94, 3.31, 4.52], "longitudinal_sound_speed_km_per_s": 4.44, "transverse_sound_speed_km_per_s": 2.41, "mean_sound_speed_km_per_s": 2.69, "debye_temperature_K": 343, "minimum_lattice_thermal_conductivity_W_per_m_K": 0.95}, "measured": ["Measured: density 5.088 g/cm³ (soddyite, from X-ray cell)."], "structure": {"origin_choice": 2, "cell": {"a": 8.092, "b": 11.398, "c": 18.774}, "sites": [["U", "16g", 0.125, 0.125, 0.2938], ["H", "32h", 0.0365, 0.0935, 0.4505], ["Si", "8a", 0.125, 0.125, 0.125], ["O", "16g", 0.125, 0.125, 0.4212], ["O", "32h", 0.023, 0.0443, 0.0682], ["O", "32h", 0.0629, 0.2915, 0.5447]], "relaxed_in": "r²SCAN", "starting_structure": "a measured one from the Crystallography Open Database"}, "ground_state": {"method": "r²SCAN", "program": "dft", "energy_above_hull_meV_per_atom": 4, "magnetic_order": "none"}, "run_times": {"this_property": ["r²SCAN relaxation in a fixed cell for the elastic constants, 7 runs (34 atoms, 48 k-points): from 16 s (2 steps) to 44 s (9 steps) on 16 vCPUs (AMD EPYC), summing to 3.6 min."]}}